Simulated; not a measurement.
{"formula": "MnCo2GaN", "space_group": "P4/mmm", "property": "relaxed structure and formation energy", "method": {"name": "r²SCAN", "program": "dft", "known_error": "On magnetic metals in our tests, it missed measured formation enthalpies by 0.08 eV per atom and volumes by 2% on average. Its competing phases and elements may have used any of our builds. Put on one zero, their energies agreed within 0.13 meV per atom in nine of ten, but about one magnetic run in fifty ended in another state."}, "notes": ["A learned potential took the relaxation's first steps, and DFT finished it. No distortion of lower symmetry was looked for, except any that an order of spins or orbitals brings, so the crystal may be unstable against one.", "The hull is built from a list of measured and predicted phases of these elements, in the same method. Most of those were relaxed by a learned potential and then loosely by DFT, which in a few left the potential's cell as it was.", "In our tests the cohesive energies of 22 transition metals missed by 0.4 eV per atom on average, and a compound carries its elements' errors in proportion.", "The states at the Fermi level are averaged over about 0.1 eV.", "Our list of phases has no other structure of this formula, so none was compared.", "r²SCAN can give a metal moments that are too large, or that the real one lacks, and can choose the wrong order.", "r²SCAN puts the magnetic metals Cr, Fe and Co too low in energy beside many of their compounds, so this crystal's energy above the hull may be too high."], "caution": "Some of these results are doubtful; see the notes after them.", "structure": {"cell": {"a": 3.769, "c": 3.836}, "sites": [["Mn", "1a", 0, 0, 0], ["Co", "2e", 0, 0.5, 0.5], ["Ga", "1c", 0.5, 0.5, 0], ["N", "1b", 0, 0, 0.5]], "relaxed_in": "r²SCAN", "before_relaxation": {"source": "a calculated one from the Alexandria database", "space_group": "P4/mmm", "cell": {"a": 3.764, "c": 3.755}, "sites": [["Mn", "1a", 0, 0, 0], ["Co", "2e", 0, 0.5, 0.5], ["Ga", "1c", 0.5, 0.5, 0], ["N", "1b", 0, 0, 0.5]]}}, "values": {"formation_energy_eV_per_atom": -0.18, "energy_above_hull_meV_per_atom": 172, "cohesive_energy_eV_per_atom": 4.24, "band_gap_eV": 0.0, "states_at_fermi_level_per_eV_per_atom": 0.52, "unenhanced_sommerfeld_coefficient_mJ_per_K2_per_mol_of_atoms": 1.22, "density_g_per_cm3": 7.82, "volume_Å3_per_atom": 10.9, "magnetic_order": "ferromagnetic", "kind_of_order_is_decided_in_this_method": false, "net_moment_μB_per_formula_unit": 5.15, "dimensions_of_bonding": 3, "is_polar": false, "nearest_neighbours_Å": {"Co–N": 1.88, "Mn–N": 1.92, "Mn–Ga": 2.67}, "neighbours": {"Mn": "2 N at 1.92 Å (180° apart), 4 Ga at 2.67 Å and 8 Co at 2.69 Å", "Co": "2 N at 1.88 Å (180° apart), 4 Co at 2.67 Å, 4 Mn at 2.69 Å and 4 Ga at 2.69 Å", "Ga": "4 Mn at 2.67 Å and 8 Co at 2.69 Å [cuboctahedron]", "N": "4 Co at 1.88 Å and 2 Mn at 1.92 Å [NCo₄Mn₂ octahedron]"}, "shortest_distances_of_other_pairs_Å": {"Mn–Mn": 3.77, "Ga–Ga": 3.77}, "lowest_mixture_of_other_formulas": [{"formula": "MnCo4Ga", "space_group": "P3m1", "share_of_atoms": 0.48, "formation_energy_eV_per_atom": -0.163, "structure_is_from": "our own calculations"}, {"formula": "GaN", "space_group": "P6_3mc", "share_of_atoms": 0.24, "formation_energy_eV_per_atom": -0.653, "structure_is_from": "the Materials Project"}, {"formula": "Mn3N2", "space_group": "I4/mmm", "share_of_atoms": 0.2, "formation_energy_eV_per_atom": -0.585, "structure_is_from": "the Materials Project"}, {"formula": "Co", "share_of_atoms": 0.08}], "energy_above_that_mixture_meV_per_atom": 172}, "notes_on_the_results": {"notes": ["The formation energy is relative to antiferromagnetic δ-Mn (lower in r²SCAN than its usual form), ferromagnetic fcc Co (lower in r²SCAN than its usual form), α-Ga and N₂ molecules.", "The magnetic order is undecided, since the lowest states are too close to rank with confidence."]}, "run_times": {"relaxation_and_ground_state": ["The learned potential PET-OMat, first guess at the structure, which DFT may not use (5 atoms): 9 s on 4 vCPUs (AMD EPYC).", "r²SCAN single point, 13 runs: from 6 s (5 atoms, 180 k-points, spin-polarised) to 37 s (10 atoms, 432 k-points, spin-polarised, light settings) on 4 vCPUs (AMD EPYC), summing to 4.0 min.", "r²SCAN single point, 2 runs (10 atoms, 432 k-points, spin-polarised, light settings): 9 to 12 s each on 16 vCPUs (AMD EPYC).", "r²SCAN relaxation (5 atoms, 686 k-points, spin-polarised, 6 steps): 19 s on 4 vCPUs (AMD EPYC).", "r²SCAN relaxation, 2 runs (10 atoms, spin-polarised): 15 s (384 k-points, 7 steps) and 21 s (7×7×7 k-mesh, 8 steps) on 16 vCPUs (AMD EPYC).", "r²SCAN single point with band energies (5 atoms, 1,568 k-points, bands at 354 k-points, spin-polarised): 10 s on 16 vCPUs (AMD EPYC).", "Together these used 36 vCPU-minutes."]}}